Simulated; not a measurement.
{"property": "migration barrier of a dopant or an impurity", "host": "Sc2O3", "host_structure": "bixbyite", "guest": "Sn", "defect": "interstitial Sn", "charge": 0, "unpaired_electrons": 0, "choice_of_charge": "A rough first look in r²SCAN tried the charges +4, +2 and 0. This one was taken as the lowest of those over part of the gap. It needn't be the stable one at a given Fermi level.", "definition": "The highest point of the lowest path that was found on which the guest can travel without end in at least one direction, counted from the defect's lowest form (a form is a relaxed local minimum), at a fixed charge and spin. As for diffusion in equilibrium, the path needn't pass through that form, though a guest that starts there has to get out of it first. The guest may take a host atom's site while that atom stays beside it (within 3.3 Å for the lowest form, unless the path has a lower one, and about 4.7 Å on the way, or 0.3 Å more in the larger cell). It leaves out the energy to form the defect, and any trapping at others.", "method": "Plane-wave PAW DFT in our DFT code, on the host's r²SCAN lattice, with the supercell fixed and all atoms free. Forms were relaxed from many starts and joined by climbing-image elastic bands, in r²SCAN at 420 eV, in 80 sites with one mean-value k-point. The search then went on from its low forms and hops in 320 sites with the Γ point. In all it took 229 relaxations and 169 bands in r²SCAN. r²SCAN's barrier is from single points on the deciding structures, at 520 eV with one mean-value k-point. HSE06's adds to each of those the change from r²SCAN to HSE06 in the 80-site cell, where both relaxed the forms and the bands. HSE06 had no search of its own. The barrier has no spin polarisation. Single points at 420 eV, with the searches' k-points, then tested the lowest form and the highest saddle against r²SCAN's triplet and, if that lay under 2.5 eV above, against a start with opposite spins. Warnings about magnetism can come from those. There is no zero-point, thermal, spin–orbit or added dispersion term.", "known_errors": "Against measured barriers of interstitials, r²SCAN missed 13 in covalent semiconductors, mostly silicon, by 0.11 eV on average (at worst 0.75 too low); 5 of H, Li and He in TiO₂, SnO₂ and In₂O₃ by 0.42 eV on average (at worst 1.15 too low); and 10 loosely measured ones, most in nitrides, by 0.43 eV on average (at worst 1.15 too low). HSE06 did about as well. None was of a halogen or in HfO₂, ZrO₂ or Al₂O₃, and a measured barrier can include trapping or be along a harder direction. The search can miss a lower form or path. A second one, with other random starts and twice the effort, moved 3 of 97 barriers by over 0.1 eV. VASP, on the same structures, came within 0.02 eV of 18 r²SCAN barriers of closed-shell defects in hosts with a gap, on average, and 0.11 at worst.", "migration_barrier_eV": {"r2SCAN": 2.5, "HSE06": 2.48}, "r2SCAN_barrier_is_for_travel": "in all three dimensions", "directions": {"about": "These are r²SCAN's as relaxed, and those by extent count from form A. Directions and planes are in the conventional cell, and stand for their equivalents, which together may span more dimensions than one path does. All but the lowest had a lighter search, and so are upper bounds.", "r2SCAN_barriers_by_extent_of_travel_eV": {"in all three dimensions": 2.51}}, "path": {"about": "Structures and energies here are r²SCAN's as relaxed, before the final single points, and energies count from form A. A letter stands for all of a form's copies by symmetry, and a hop may be taken either way. Up to five of the lowest forms are listed, with those on the path. Other atoms than those named may lie well off their sites.", "forms": {"A": {"r2SCAN_energy_eV": 0.0, "is": "Sn between the sites, with a displaced Sc atom 2.7 Å from it. Nearest to the guest are 3 O at 2.26 Å and 1 Sc at 2.67 Å."}, "B": {"r2SCAN_energy_eV": 1.38, "is": "Sn between the sites, with a displaced Sc atom 2.6 Å from it. Nearest to the guest are 3 O at 2.13 to 2.34 Å, 1 O at 2.60 Å and 1 Sc at 2.62 Å."}, "C": {"r2SCAN_energy_eV": 1.39, "is": "Sn between the sites, with a displaced Sc atom 2.6 Å from it. Nearest to the guest are 2 O at 2.06 Å and 1 O at 2.45 Å."}, "D": {"r2SCAN_energy_eV": 1.44, "is": "Sn between the sites. Nearest to the guest are 3 O at 2.11 to 2.28 Å and 1 Sc at 2.51 Å."}, "E": {"r2SCAN_energy_eV": 1.55, "is": "Sn 0.9 Å from a site of Sc, with a displaced O atom 3.3 Å from it. Nearest to the guest are 2 O at 2.17 to 2.18 Å and 1 Sc at 2.64 Å."}, "F": {"r2SCAN_energy_eV": 1.67, "is": "Sn between the sites, with a displaced O atom 2.0 Å from it. Nearest to the guest are 2 O at 2.02 to 2.05 Å."}}, "hops": [{"hop": 1, "between": ["A", "F"], "largest_moves": "Sn by 1.9 Å, O by 1.9 Å, Sc by 1.6 Å and Sc by 1.4 Å", "r2SCAN_energies_along_it_eV": [0.0, 0.15, 0.76, 1.28, 1.64, 1.88, 2.04, 2.23, 2.02, 1.84, 1.67]}, {"hop": 2, "between": ["F", "C"], "largest_moves": "O by 2.2 Å and Sn by 0.7 Å", "r2SCAN_energies_along_it_eV": [1.67, 1.87, 1.99, 2.09, 2.19, 2.07, 1.72, 1.39]}, {"hop": 3, "between": ["C", "C"], "largest_moves": "Sn by 1.4 Å", "r2SCAN_energies_along_it_eV": [1.39, 1.67, 2.51, 1.66, 1.39], "is_the_highest": true}], "a_sequence_of_hops_that_repeats": [1, 2, 3, 2, 1], "at_the_highest_saddle": "Nearest to the guest are 2 O at 2.04 Å."}, "r2SCAN_as_relaxed_by_sites_in_the_supercell_eV": {"80": 2.73, "320": 2.5, "80, for the larger cell's form and saddle": 2.73}, "structures": {"about": "The cells are the host's r²SCAN ones. The atoms are those within 4.5 Å of the guest, in Å from it, as r²SCAN relaxed them. The saddle needn't lie beside the lowest form.", "space_group": "Ia-3 (206)", "conventional_cell_ang": [[9.835, 0.0, 0.0], [0.0, 9.835, 0.0], [0.0, 0.0, 9.835]], "supercell_ang": [[-9.835, 9.835, 9.835], [9.835, -9.835, 9.835], [9.835, 9.835, -9.835]], "lowest_form": ["Sn 0.00 0.00 0.00", "O 1.00 -1.87 -0.78", "O 0.78 1.00 1.87", "O -1.87 0.78 -1.00", "Sc -1.54 -1.54 1.54", "Sc 1.82 -0.59 -2.19", "Sc -0.59 2.19 -1.82", "Sc 2.19 1.82 0.60", "O 0.34 -2.06 2.19", "O -2.06 -2.19 -0.34", "O -2.19 0.34 2.06", "O 0.25 0.67 -3.01", "O 3.01 0.25 -0.67", "O 0.67 3.01 -0.25", "Sc 1.82 -0.63 2.81", "Sc -0.63 -2.81 -1.82", "Sc -2.81 1.82 0.63", "Sc 1.49 -3.17 0.70", "Sc -3.17 -0.70 -1.49", "Sc -0.70 1.49 3.17", "O -2.05 -1.62 -2.98", "O 2.98 -2.04 1.62", "O -1.62 2.98 2.05", "O 0.62 -2.03 -3.37", "O 3.37 0.62 2.03", "O -2.03 3.37 -0.62", "Sc -0.66 -0.66 -4.29", "Sc 4.29 -0.66 0.66", "Sc -0.66 4.29 0.66", "O 0.25 -4.35 -0.71", "O -4.35 0.71 -0.25", "O 0.71 0.25 4.35"], "highest_saddle": ["Sn 0.00 0.00 0.00", "O 0.91 -1.36 1.22", "O 0.91 1.36 -1.22", "Sc -2.67 0.00 0.00", "O -2.00 -1.67 -1.41", "O -2.00 1.67 1.41", "O -2.23 -1.29 1.48", "O -2.23 1.29 -1.48", "Sc 1.95 -2.52 -0.04", "Sc 1.95 2.52 0.03", "Sc 1.97 -0.30 2.53", "Sc 1.97 0.30 -2.53", "Sc -0.56 -2.54 2.17", "Sc -0.56 2.54 -2.17", "O 2.91 1.20 1.41", "O 2.91 -1.20 -1.41", "Sc -0.54 2.38 2.72", "Sc -0.54 -2.38 -2.72", "O 0.50 3.45 1.27", "O 0.50 -3.45 -1.27", "O 0.98 1.17 3.60", "O 0.98 -1.16 -3.60", "O 3.42 -1.49 1.28", "O 3.42 1.49 -1.29", "O 0.47 -1.54 3.71", "O 0.47 1.54 -3.71", "Sc 4.08 0.00 0.00", "Sc -3.04 0.38 2.70", "Sc -3.04 -0.38 -2.70", "Sc -3.03 -2.75 -0.03", "Sc -3.03 2.75 0.03", "O 0.92 -3.86 1.40", "O 0.92 3.86 -1.40", "O -1.74 -3.94 0.98", "O -1.74 3.94 -0.98"]}, "warnings_in_any_run_including_those_set_aside": {"cutoff_below_recommended": "The cutoff of 420 eV is below the recommended 500 eV.", "changed_orbitals": "An atom's p, d or f electrons moved to other orbitals or atoms between two SCF runs.", "neb_electronic_states": "The barrier may be based on energies from two different electronic states.", "barrier_in_doubt": "The path is highest at an end point, so it has no barrier, to the accuracy of force_tolerance.", "neb_end_point": "The last end point is at least 0.185 eV higher than another geometry on the same side of the energy maximum, so the barrier from this end point is underestimated.", "lost_moment": "An atom or the cell lost its initial magnetic moment."}, "run_times": ["a first look at one charge, with several r²SCAN relaxations side by side, in our DFT code (81 atoms): 220 s on 16 vCPUs (AMD EPYC).", "a stretch of the search, which is many r²SCAN relaxations and elastic bands, in our DFT code, 7 runs (81 to 321 atoms): 685 to 7,237 s each on 16 vCPUs (AMD EPYC).", "r²SCAN single point, in our DFT code, 2 runs (81 atoms): 18 s each on 16 vCPUs (AMD EPYC).", "r²SCAN single point, at the higher cutoff and on the finer mesh, in our DFT code, 3 runs (321 atoms): 114 to 171 s each on 16 vCPUs (AMD EPYC).", "relaxations in r²SCAN and then in HSE06, in our DFT code (81 atoms): 75 s on 16 vCPUs (AMD EPYC).", "elastic bands in r²SCAN and then in HSE06, with their ends' relaxations, in our DFT code, 2 runs (81 atoms): 415 to 620 s each on 16 vCPUs (AMD EPYC).", "HSE06 single point, in our DFT code (81 atoms): 58 s on 16 vCPUs (AMD EPYC).", "r²SCAN single points that test a closed shell against spin-polarised states, in our DFT code (321 atoms): 959 s on 16 vCPUs (AMD EPYC).", "r²SCAN and HSE06 single points that test a closed shell against spin-polarised states, in our DFT code, 2 runs (81 atoms): 392 to 558 s each on 16 vCPUs (AMD EPYC)."]}